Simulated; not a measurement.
{"material": "amorphous H₃₀B₂₉N₂₁Si₂₀ at 1.978 g/cm³", "nominal_atomic_percent": {"B": 29.0, "H": 30.0, "N": 21.0, "Si": 20.0}, "how_its_cells_were_made": "Learned potentials (NEPs) cooled 6 melts of about 127 atoms (starting temperature 3000 to 3500 K) at 6.6 to 120 K/ps, at the stated density. Of several coolings of each, the amorphous one of lowest energy was annealed by the learned potential PET-MAD. The amorphous ones were 3 from NEP89 and 1 from the NEP fitted to PBEsol. VASP, in r²SCAN+rVV10 without spin, then relaxed each glass's atoms at 0 K. Springs hindered gas molecules from forming while it was hot. The density is an input. So fast a quench leaves far more dangling bonds than a real film has, and the composition may really crystallise or unmix.", "cell": "Number 2 of 3. One cell's values scatter about the glass's.", "atoms_in_the_cell": {"B": 37, "H": 38, "N": 27, "Si": 26}, "structure": {"method": "A learned potential's quench, last relaxed in r²SCAN+rVV10 by our DFT code.", "cubic_cell_side_angstrom": 10.91, "positions_angstrom": {"B": [[7.35, 10.48, 1.47], [8.26, 0.75, 0.47], [8.68, 10.56, 5.63], [10.43, 4.1, 2.48], [1.76, 3.71, 2.71], [5.33, 3.49, 5.92], [9.15, 5.62, 3.57], [1.26, 9.64, 2.95], [6.31, 4.3, 0.27], [8.68, 10.61, 9.84], [5.31, 3.75, 3.47], [0.95, 5.86, 3.66], [7.61, 8.84, 0.91], [7.73, 3.8, 2.34], [7.38, 1.05, 9.93], [7.81, 9.22, 9.02], [8.74, 6.0, 6.01], [7.06, 4.73, 4.61], [9.78, 3.26, 9.12], [6.38, 10.71, 4.83], [3.78, 10.71, 3.79], [6.09, 9.47, 9.27], [8.66, 8.78, 10.43], [3.23, 2.4, 4.61], [2.94, 4.41, 10.32], [5.88, 0.19, 9.82], [6.08, 9.74, 0.26], [6.48, 0.65, 0.47], [3.42, 5.42, 3.46], [10.09, 0.16, 3.33], [4.79, 9.09, 5.7], [0.55, 3.58, 0.2], [8.86, 10.04, 0.72], [7.16, 10.77, 8.7], [5.25, 7.23, 3.85], [0.37, 8.17, 3.17], [6.95, 8.35, 10.28]], "H": [[4.38, 3.63, 6.66], [1.33, 5.4, 5.76], [6.14, 2.69, 6.33], [9.66, 0.03, 9.25], [5.14, 8.07, 2.98], [9.63, 1.26, 3.33], [5.34, 9.41, 3.68], [5.81, 1.44, 1.07], [6.58, 7.22, 10.2], [7.62, 7.99, 1.74], [10.7, 3.99, 5.58], [2.78, 2.86, 5.64], [9.38, 10.13, 3.42], [7.44, 2.16, 9.5], [5.08, 9.36, 0.81], [8.65, 3.46, 8.81], [5.22, 9.62, 6.69], [7.19, 10.59, 2.65], [6.16, 3.87, 8.28], [10.08, 8.18, 3.3], [8.73, 0.81, 5.42], [8.57, 6.0, 2.59], [6.52, 0.98, 4.87], [7.2, 0.28, 7.59], [6.04, 6.44, 3.46], [4.12, 0.45, 2.84], [8.86, 2.6, 6.31], [5.87, 5.31, 0.77], [5.29, 1.95, 4.42], [8.25, 8.66, 8.01], [8.94, 5.99, 9.99], [9.83, 9.93, 1.42], [5.05, 5.28, 2.23], [3.34, 4.46, 0.55], [9.2, 5.39, 6.93], [10.85, 1.22, 1.03], [7.7, 7.88, 3.65], [5.23, 8.96, 8.63]], "N": [[3.89, 4.78, 9.24], [0.61, 0.01, 3.31], [2.96, 0.67, 4.76], [2.19, 2.56, 3.44], [8.33, 5.4, 4.75], [6.8, 3.91, 3.44], [10.71, 2.98, 8.06], [7.46, 9.89, 5.27], [3.25, 8.91, 5.83], [10.56, 5.24, 3.43], [5.69, 7.76, 5.33], [0.33, 1.49, 5.62], [9.8, 9.92, 6.29], [3.85, 6.61, 4.3], [2.08, 5.04, 3.31], [1.63, 3.83, 10.09], [5.09, 10.07, 4.44], [4.73, 2.8, 4.47], [10.12, 3.28, 10.54], [8.6, 7.42, 6.09], [9.18, 3.46, 2.3], [7.35, 3.64, 0.94], [2.87, 9.42, 3.28], [1.19, 7.26, 4.06], [4.48, 4.67, 2.82], [5.97, 4.87, 5.58], [0.71, 3.7, 1.66]], "Si": [[2.62, 7.86, 8.93], [0.39, 7.25, 8.32], [4.96, 6.19, 5.91], [10.32, 2.8, 6.34], [3.07, 9.41, 1.48], [9.85, 7.16, 10.21], [7.41, 8.17, 5.05], [0.33, 10.91, 6.56], [9.67, 8.38, 7.03], [8.85, 2.68, 0.73], [0.36, 6.98, 1.12], [3.65, 5.97, 7.95], [1.51, 5.45, 7.22], [2.62, 10.54, 6.22], [2.69, 8.01, 4.43], [0.81, 9.19, 0.86], [4.45, 1.53, 9.59], [2.58, 10.07, 9.42], [1.36, 1.26, 4.18], [2.82, 1.38, 7.94], [3.11, 0.53, 0.34], [0.82, 0.47, 0.1], [0.81, 0.45, 8.75], [1.48, 3.41, 8.36], [5.34, 3.77, 9.51], [2.54, 7.44, 0.34]]}}, "density": {"method": "It's an input.", "g_per_cm3": 1.98}, "pressure": {"method": "The static pressure at that density, in r²SCAN+rVV10 by our DFT code.", "known_error": "It was within 1.5 GPa of VASP's in 19 films. It depends on the quench, and isn't a prediction of a deposited film's stress.", "gpa": 0.2}, "thermal_conductivity": {"method": "Calculated by the harmonic theory of Allen and Feldman, in r²SCAN+rVV10 without spin, by our plane-wave PAW DFT code. That relaxed the cell's atoms again at its volume, to 0.003 eV/Å, and found its force constants by perturbation theory, at 500 eV and the k-point (¼, ¼, ¼). They were interpolated to 4×4×4 wavevectors, with the long-ranged forces of the Born charges. A mode's diffusivity sums its couplings to the others by the heat flux, and we gave that sum's delta function a Gaussian's standard deviation of 1.8 meV, which is four spacings of the lower half of the modes. The modes have Bose–Einstein statistics, and the structure is frozen at every temperature. Anharmonicity, the long free paths of sound waves, any electrons' heat and a film's interfaces are left out.", "known_error": "It failed its check, and can read far too low. For 17 films of silicon nitride, silicon and carbon at room temperature, it gave a median 0.7 of the measured value, and 0.4 to 1.0 for eight in ten. It told them apart no better than one constant does. Hydrogenated silicon came out at a third of the measured value, and a bulk diamond-like carbon at under a tenth. Three carbon films read 0.8 to 1.5 at room temperature, and 0.4 to 0.9 at 100 K.", "at_300_k_w_per_m_k": 0.698, "along_x_y_and_z_at_300_k_w_per_m_k": [0.896, 0.637, 0.56], "by_temperature_w_per_m_k": {"100 K": 0.331, "150 K": 0.471, "200 K": 0.57, "250 K": 0.643, "300 K": 0.698, "400 K": 0.774, "500 K": 0.822, "600 K": 0.853}}, "dielectric_response": {"method": "Perturbation theory in r²SCAN+rVV10 by our DFT code, on a shifted 2×2×2 mesh, with the ions' part from the harmonic modes at Γ. One soft mode can dominate that part in a cell.", "known_error": "These weren't checked against measurements, and defect levels in a quenched cell's gap can inflate them. In 16 cells the electronic constant was a median 7% above that of a method in VASP, and the static one 11%.", "electronic_dielectric_constant": 6.0, "static_dielectric_constant": 8.75, "mean_born_charges_e": {"B": 1.08, "H": -0.32, "N": -2.37, "Si": 1.39}}, "notes_on_the_results": {"remarks": ["2 of the 6 melts ended with crystallites or stacked layers, and are left out.", "One melt gave no relaxation. The relaxation stalled."]}, "run_times": ["r²SCAN+rVV10 relaxation, perturbation theory with a field and Allen–Feldman sums in our DFT code (128 atoms): 755 s on 16 vCPUs (AMD EPYC)."]}